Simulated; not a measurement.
{"formula": "BaCuP", "space_group": "P6_3/mmc", "property": "relaxed structure and formation energy", "method": {"name": "r²SCAN", "program": "dft", "known_error": "On compounds other than oxides and halides in our tests, it missed measured formation enthalpies by 0.06 eV per atom and volumes by 1.6% on average. Its competing phases and elements may have used any of our builds. Put on one zero, their energies agreed within 0.13 meV per atom in nine of ten, but about one magnetic run in fifty ended in another state."}, "notes": ["A learned potential took the relaxation's first steps, and DFT finished it. No distortion of lower symmetry was looked for, except any that an order of spins or orbitals brings, so the crystal may be unstable against one.", "The hull is built from a list of measured and predicted phases of these elements, in the same method. Most of those were relaxed by a learned potential and then loosely by DFT, which in a few left the potential's cell as it was.", "In our tests the cohesive energies of 22 transition metals missed by 0.4 eV per atom on average, and a compound carries its elements' errors in proportion.", "A label such as Ba1 counts that element's sites, in the structure's order.", "A crystal with this formula and space group has been made, but this one began from another, predicted structure, and needn't have the same arrangement of atoms.", "The formation energy is relative to bcc Ba, fcc Cu and black P (measured enthalpies usually start from red P or else from white P, which lies higher)."], "caution": "Some of these results are doubtful; see the notes after them.", "structure": {"cell": {"a": 4.182, "c": 18.443}, "sites": [["Ba", "2a", 0, 0, 0], ["Ba", "2b", 0, 0, 0.25], ["Cu", "4f", "1/3", "2/3", 0.1248], ["P", "4f", "1/3", "2/3", 0.6249]], "relaxed_in": "r²SCAN", "before_relaxation": {"source": "a calculated one from the Open Quantum Materials Database", "space_group": "P6_3/mmc", "cell": {"a": 4.209, "c": 18.465}, "sites": [["Ba", "2a", 0, 0, 0], ["Ba", "2b", 0, 0, 0.25], ["Cu", "4f", "1/3", "2/3", 0.1246], ["P", "4f", "1/3", "2/3", 0.6249]]}}, "values": {"formation_energy_eV_per_atom": -0.886, "energy_above_hull_meV_per_atom": 0, "cohesive_energy_eV_per_atom": 3.99, "band_gap_eV": 0.0, "states_at_fermi_level_per_eV_per_atom": 0.08, "unenhanced_sommerfeld_coefficient_mJ_per_K2_per_mol_of_atoms": 0.18, "density_g_per_cm3": 5.51, "volume_Å3_per_atom": 23.28, "magnetic_order": "none", "dimensions_of_bonding": 3, "is_polar": false, "nearest_neighbours_Å": {"Cu–P": 2.41, "Ba–Cu": 3.34, "Ba–P": 3.34}, "neighbours": {"Ba1": "6 Cu at 3.34 Å and 6 P at 3.34 Å [BaP₆ octahedron, angles 78 to 102°]", "Ba2": "6 P at 3.34 Å and 6 Cu at 3.34 Å [BaP₆ trigonal prism]", "Cu": "3 P at 2.41 Å and 6 Ba at 3.34 Å [CuP₃ trigonal plane]", "P": "3 Cu at 2.41 Å and 6 Ba at 3.34 Å [PCu₃Ba₆ tricapped trigonal prism]"}, "lowest_mixture_of_other_formulas": [{"formula": "Ba2CuP2", "space_group": "C2/m", "share_of_atoms": 0.833, "formation_energy_eV_per_atom": -0.992, "structure_is_from": "Alexandria"}, {"formula": "Cu", "share_of_atoms": 0.167}], "energy_above_that_mixture_meV_per_atom": -59}, "notes_on_the_results": {"notes": ["The states at the Fermi level are averaged over about 0.1 eV. Its bands overlap so little that this average may be what gives it most of them, so they and the Sommerfeld coefficient are only rough.", "Through its 6 P, each Ba shares faces with 2 Ba, edges with 6 Ba and 6 Cu, and corners with 12 Ba (Ba–P–Ba 138°) and 6 Cu. Through its 3 P, Cu shares edges with 6 Ba, and corners with 6 Ba and 6 Cu (Cu–P–Cu 120°).", "No lower state came from starting with parallel spins.", "It has no gap, as the valence and conduction bands overlap, by at least 0.12 eV.", "Its bands, in r²SCAN, touch or overlap only slightly, and that functional can close a real gap."]}, "run_times": {"relaxation_and_ground_state": ["The learned potential PET-MAD, first guess at the structure, which DFT may not use (12 atoms): 16 s on 4 vCPUs (AMD EPYC).", "r²SCAN single point, 5 runs (12 atoms): from 10 s (162 k-points, light settings) to 25 s (72 k-points, spin-polarised) on 4 vCPUs, summing to 88 s.", "r²SCAN relaxation (12 atoms, 162 k-points, 4 steps): 10 s on 16 vCPUs (AMD EPYC).", "r²SCAN single point with band energies, 2 runs (12 atoms, 300 k-points): 13 s (bands at 96 k-points) and 14 s (bands at 244 k-points) on 16 vCPUs (AMD EPYC).", "r²SCAN single point with band energies (12 atoms, 300 k-points, bands at 8 k-points): 16 s on 4 vCPUs (AMD EPYC).", "Together these used 18 vCPU-minutes."]}}